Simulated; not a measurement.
{"formula": "Bi2(SeO3)2(SeO4)", "space_group": "C2/c", "property": "point defect", "of": {"defect": "interstitial H"}, "method": {"name": "r²SCAN supercell at one k-point, searched from several starting structures in PBEsol, corrected for its size, and set against HSE06's band edges", "program": "VASP 6.6.1, with our DFT code for the band edges and the permittivity, and pydefect 0.10.1 for the correction", "known_error": "This sort of defect wasn't checked systematically, but donors' levels deeper than 0.1 eV were 0.4 eV from measured ones on average, and anion vacancies' 0.6 eV; formation energies were 0.5 eV off for Schottky and Frenkel pairs, nearly all in halides, and a like calculation of neutral oxygen vacancies was 0.8 eV off."}, "notes": ["Charges from +1 to −1 were calculated, in a supercell of 90 atoms whose images lie 9.7 Å apart. There, at one mean-value k-point, away from Γ, VASP relaxed 13 defect structures with PBEsol, and then, with r²SCAN, the best at each charge that the defect held. A relaxation stops, often at its first step in the second functional, once it is predicted to gain under 4 meV more in the first or 8 meV in the second, and that gain is counted. One that runs out of steps may have up to 50 meV left. The size correction (after Kumagai and Oba) uses a static permittivity of 12 to 22 by axis.", "Only its likeliest places were calculated, so a lower one may have been missed. Only the nearest neighbours are listed, so longer bonds may be left out. In such a compound of Bi, HSE06's gap may be too wide as well as too narrow, and the levels' depths err with it. The edges' error also passes into the formation energies of charged states, and of those with a shallow or localised carrier.", "The remaining notes are on the crystal's structure and ground state.", "With spin–orbit coupling a gap in r²SCAN is usually too narrow, so it needn't be nearer the real one than the gap without."], "caution": "The crystal's structure or ground state is in some doubt; see the notes after the results.", "structure": {"cell": {"a": 15.994, "b": 7.568, "c": 8.089, "beta": 112.99}, "sites": [["Bi", "8f", 0.18, 0.1536, 0.1505], ["Se", "4e", 0, 0.8911, 0.25], ["Se", "8f", 0.1261, 0.4271, 0.4675], ["O", "8f", 0.0196, 0.2282, 0.9318], ["O", "8f", 0.0927, 0.0121, 0.305], ["O", "8f", 0.1294, 0.3747, 0.2654], ["O", "8f", 0.1914, 0.2711, 0.6112], ["O", "8f", 0.2053, 0.3995, 0.0185]], "relaxed_in": "r²SCAN", "starting_structure": "a measured one from the Crystallography Open Database"}, "values": {"host_band_gap_eV": 4.99, "stable_charges": [1, -1], "transition_levels": [{"charges": "+1/-1", "above_valence_band_eV": 2.37, "below_conduction_band_eV": 2.62}], "formation_energy_with_fermi_level_at_valence_band_top_eV": {"+1": -1.18, "-1": 3.57}, "formation_energy_with_fermi_level_in_mid_gap_eV": 1.08, "growth_for_these_energies": {"chemical_potentials_from_elements_at_0_K_eV": {"H": -1.36}, "in_equilibrium_with": ["solid Bi₂(SeO₃)₃ from the Materials Project", "solid H₂O from the Materials Project"]}}, "ground_state": {"method": "r²SCAN", "program": "our DFT code", "energy_above_hull_meV_per_atom": 0, "magnetic_order": "none"}, "notes_on_the_results": {"notes": ["Aligned by the mean electrostatic potential, HSE06's valence-band top lies 0.58 eV below r²SCAN's, and its conduction-band bottom 0.38 eV above r²SCAN's, whose gap is 4.03 eV with the supercell's settings. These values leave out spin–orbit coupling, which narrows the ground state's gap by 0.41 eV. Unless it is said below, a deep level stays put while those edges move, so its depth changes by that edge's shift.", "The level (+1/−1) takes more than one electron at once (negative U), and there the charge 0 lies 0.40 eV higher with its hole self-trapped (and its self-interaction taken out).", "At a charge of +1, it has 1 O at 1.01 Å. At a charge of −1, it has 1 O at 1.01 Å.", "By these energies the crystal can't form from O₂ at 1000 K and 1 bar (−1.10 eV for O), so the growth that needs the least of that gas is taken, whether or not it is the best. From H₂ gas at 1000 K and 1 bar, whatever else that would form, H⁺ costs −1.83 eV with the Fermi level at the valence-band top.", "The following capture's numbers are only for information, and aren't settled, since one of its two states is never stable. At a charge of 0 the defect can capture an electron from the conduction-band bottom, which frees 3.01 eV. The atoms then move, by 5.1 amu^½ Å in mass-weighted distance, and give 1.40 eV to phonons, so the emission peaks at 1.61 eV. Of that relaxation, 0.35 eV is the correction for the cell's size, mostly for the ions' polarisation beyond it. The motion and its forces are only those within the cell. By the forces that set off that motion, the phonons' mean energy is 60 meV, and so the Huang–Rhys factor is 23. That makes the band 0.69 eV wide at half its height in the cold, and 0.76 eV at 300 K. The two states' parabolas cross 0.46 eV up, which is the classical barrier to capture without light. Any error in HSE06's gap passes into these energies. This capture is at the level (0/−1), 1.98 eV above the valence-band top and 3.01 eV below the conduction-band bottom. That isn't among the levels above, since the state at a charge of 0 misses being stable by 0.40 eV where it comes nearest. In that state the hole traps itself. 26% of its orbital is on one O, with 26% on one Se and 25% on another O nearby. The first O's bond to Se, of 1.91 Å, shortens by 0.12 Å, and its 2 bonds to Bi, of 2.20 to 2.35 Å, lengthen by between 0.12 and 0.20 Å.", "In r²SCAN the lowest state at a charge of −1 came from the proton's own structure, and lies 1.48 eV below the best from the other starting structures. From +1 to that state the H stays bonded to O, and one Bi–O bond lengthens from 2.24 to 2.59 Å.", "H is bonded at −1 as it is at +1, so it isn't a hydride there, and the two electrons are on the host.", "With the Fermi level at the valence-band top, the formation energy is 1.60 eV at a charge of 0. By these runs that charge is never stable.", "Steam and hydrogen's other gaseous compounds are counted only as solids at 0 K, so in a crystal that hydrogen reduces easily the true formation energy is higher. With the Fermi level less than 1.18 eV above the valence-band top, or less than 1.42 eV below the conduction-band bottom, its energy is below zero, so it would form until it had pushed the Fermi level back.", "The remaining notes are on the crystal's structure and ground state.", "The ground state's band edges weren't searched for again with spin–orbit coupling, so its gap with that may be too wide.", "Without spin–orbit coupling, a wide gap in r²SCAN of an oxide of Bi is typically within about 10% of the measured edge of absorption."]}, "run_times": {"this_property": ["Our DFT code, r²SCAN single point (30 atoms, 3×3×3 k-mesh): 13 s on 4 vCPUs (AMD EPYC 9R45).", "Our DFT code, HSE06 single point with band energies (30 atoms, 16 k-points, bands at 3 k-points): 1.7 min on 16 vCPUs (AMD EPYC).", "Our DFT code, r²SCAN single point with band energies (30 atoms, 48 k-points, bands at 4 k-points): 16 s on 4 vCPUs (AMD EPYC 9R45).", "Our DFT code, r²SCAN DFPT Γ-point phonons, permittivity and Born charges with their ground state (30 atoms, 3×3×3 k-mesh, 3×3×3 k-mesh for the density and further k-points of its own for the field's response): 75 s on 16 vCPUs (AMD EPYC).", "pydefect, finite-size charge corrections, 23 runs: 2 to 4 s each on 4 vCPUs (AMD EPYC), summing to 61 s.", "Its runs, timed or not, include those on the perfect crystal, and any on an element, but not those behind its hull of competing phases."]}}